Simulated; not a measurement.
{"formula": "SnSb4Te7", "space_group": "P2_1/m", "property": "Mössbauer parameters", "of": {"nucleus": "121Sb"}, "method": {"name": "r²SCAN+rVV10", "program": "dft", "known_error": "In our tests its isomer shifts missed 16 measured ones by 0.5 mm/s on average, and its quadrupole couplings missed 83 measured ones of various elements, three of them Sb's, by 10% in the median."}, "notes": ["The parameters are for atoms at rest. Velocities are for the γ ray of 37.13 keV. The coupling is eQVzz, for the ground level's tabulated quadrupole moment Q of −543 mb (Stone, IAEA, INDC(NDS)-0833, 2021). A site's number counts its element's sites in the structure's order.", "The isomer shift is against InSb, from the density at the nucleus by a straight line that is fitted to the measured shifts of 16 sites. In our tests that line put InSb itself at +0.47 mm/s, and not at zero. How well it ranks similar crystals hasn't been tested.", "Spin–orbit coupling is left out, which can move the gradients at and beside Sn, Sb and Te. In our tests it moved some heavy elements' by next to nothing, and Bi's in Bi₂Se₃ by over half.", "The remaining notes are on the crystal's structure and ground state.", "The ground state's band edges weren't searched for again with spin–orbit coupling, so its gap with that may be too wide. The ground state's two gaps alone don't show whether spin–orbit coupling has inverted the bands.", "Without spin–orbit coupling, a narrow gap in r²SCAN+rVV10 of a compound of Sb, Te, Hg or Tl can be too wide as well as too narrow.", "With spin–orbit coupling a gap in r²SCAN+rVV10 is usually too narrow, unless the bands are inverted, so it needn't be nearer the real one than the gap without."], "caution": "The crystal's structure or ground state is in some doubt; see the notes after the results.", "values": {"sites": {"Sb1": {"isomer_shift_mm_per_s": -5.12, "quadrupole_coupling_mm_per_s": 5.19, "Vzz_1e21_V_per_m2": -11.8, "asymmetry": 0.23, "Vzz_axis": "at 31° to its shortest bond (to Te)"}, "Sb2": {"isomer_shift_mm_per_s": -5.18, "quadrupole_coupling_mm_per_s": 4.41, "Vzz_1e21_V_per_m2": -10.1, "asymmetry": 0.2, "Vzz_axis": "at 29° to its shortest bond (to Te)"}, "Sb3": {"isomer_shift_mm_per_s": -5.93, "quadrupole_coupling_mm_per_s": 2.18, "Vzz_1e21_V_per_m2": -4.97, "asymmetry": 0.13, "Vzz_axis": "along c"}, "Sb4": {"isomer_shift_mm_per_s": -6.57, "quadrupole_coupling_mm_per_s": 0.99, "Vzz_1e21_V_per_m2": -2.27, "asymmetry": 0.4, "Vzz_axis": "along b"}}, "mean_isomer_shift_mm_per_s": -5.7}, "structure": {"cell": {"a": 11.469, "b": 4.255, "c": 17.214, "beta": 103.36}, "sites": [["Sn", "2e", 0.1396, 0.25, 0.2842], ["Sb", "2e", 0.4169, 0.25, 0.8856], ["Sb", "2e", 0.5302, 0.25, 0.6116], ["Sb", "2e", 0.848, 0.25, 0.0289], ["Sb", "2e", 0.8424, 0.25, 0.4716], ["Te", "2e", -0.0066, 0.25, 0.8899], ["Te", "2e", 0.0507, 0.25, 0.6159], ["Te", "2e", 0.2891, 0.25, 0.448], ["Te", "2e", 0.3647, 0.25, 0.0377], ["Te", "2e", 0.6024, 0.25, 0.3299], ["Te", "2e", 0.7017, 0.25, 0.7605], ["Te", "2e", 0.7605, 0.25, 0.1759]], "relaxed_in": "r²SCAN+rVV10", "starting_structure": "a guess, made by putting other elements into another crystal's structure, and relaxing or resizing it with learned potentials"}, "ground_state": {"method": "r²SCAN+rVV10", "program": "dft", "energy_above_hull_meV_per_atom": 35, "magnetic_order": "none"}, "notes_on_the_results": {"notes": ["By Löwdin's projections, Sb1's valence shell holds 1.90 s and 2.79 p electrons, of which the p orbital along the axis of Vzz holds 0.99 electrons, and the two across it 0.90 each on average; Sb2's valence shell holds 1.89 s and 2.80 p electrons, of which the p orbital along the axis of Vzz holds 0.99 electrons, and the two across it 0.91 each on average; Sb3's valence shell holds 1.92 s and 2.75 p electrons, of which the p orbital along the axis of Vzz holds 0.94 electrons, and the two across it 0.91 each on average. These counts move charge from anions to cations, so they compare only between sites with like neighbours, and to about 0.03 electron. In our tests an imbalance of under 0.2 electron followed the gradient poorly. In a few test crystals an s electron was worth about −19 mm/s of shift, and a p electron +1.", "The remaining notes are on the crystal's structure and ground state.", "Another structure of this formula, one built by analogy with a form of GeSb₄Te₇, in space group P-3m1, lies 35 meV per atom below the crystal."]}, "run_times": {"this_property": ["r²SCAN+rVV10 single point with electric field gradients (24 atoms, 60 k-points): 25 s on 16 vCPUs (Intel Xeon).", "r²SCAN+rVV10 single point (24 atoms, 60 k-points): 85 s on 16 vCPUs (Intel Xeon).", "Together these used 29 vCPU-minutes."]}}